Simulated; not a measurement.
{"formula": "In2CrZr2S6", "space_group": "C2/m", "property": "electric field gradients and quadrupole couplings", "method": {"name": "r²SCAN", "program": "dft", "known_error": "In our tests on 74 crystals, none a known magnet or with a U, 83 quadrupole couplings lay typically 10% from the measured ones, but small ones can be far off, and in four salts with nearly degenerate d orbitals Fe's Mössbauer splittings were mostly 1.6 to 3 times too large."}, "notes": ["The gradients are for atoms at rest. Vzz is the tensor's principal value of largest size. A coupling is the size of eQVzz/h, for the isotope's tabulated quadrupole moment Q (Stone, IAEA, INDC(NDS)-0833, 2021). A site's number counts its element's sites in the structure's order.", "Spin–orbit coupling is left out, which can move the gradients at and beside In. In our tests it moved some heavy elements' by next to nothing, and Bi's in Bi₂Se₃ by over half.", "The gradients are those of the magnetic state, whose order, uneven filling of the orbitals or slight distortion can give a site a gradient or an asymmetry that the structure's symmetry forbids. Where it makes a site's atoms differ, the largest is given. An NQR line leaves out the hyperfine field of that order, which would split it.", "The remaining notes are on the crystal's structure and ground state.", "r²SCAN can choose the wrong magnetic order, or give one to a crystal that really has none."], "caution": "The crystal's structure or ground state is in some doubt; see the notes after the results.", "structure": {"cell": {"a": 6.346, "b": 11.029, "c": 7.746, "beta": 105.43}, "sites": [["In", "4g", 0, 0.1656, 0], ["Cr", "2c", 0, 0, 0.5], ["Zr", "4h", 0, 0.33, 0.5], ["S", "4i", 0.26, 0, 0.3156], ["S", "8j", 0.2359, 0.1672, 0.6986]], "relaxed_in": "r²SCAN", "starting_structure": "a calculated one from the Alexandria database"}, "values": {"sites": {"In": {"Vzz_1e21_V_per_m2": -3.39, "asymmetry": 0.16, "Vzz_axis": "at 42° to its shortest bond (to S)", "isotope": "115In", "quadrupole_coupling_size_MHz": 63.3, "highest_NQR_line_MHz": 10.5}, "Cr": {"Vzz_1e21_V_per_m2": 5.14, "asymmetry": 0.32, "isotope": "53Cr", "quadrupole_coupling_size_MHz": 18.6, "highest_NQR_line_MHz": 9.47}, "Zr": {"Vzz_1e21_V_per_m2": 1.21, "asymmetry": 0.46, "isotope": "91Zr", "quadrupole_coupling_size_MHz": 5.13, "highest_NQR_line_MHz": 1.48}, "S1": {"Vzz_1e21_V_per_m2": -1.78, "asymmetry": 0.29, "isotope": "33S", "quadrupole_coupling_size_MHz": 2.99, "highest_NQR_line_MHz": 1.52}, "S2": {"Vzz_1e21_V_per_m2": 3.34, "asymmetry": 0.68, "isotope": "33S", "quadrupole_coupling_size_MHz": 5.61, "highest_NQR_line_MHz": 3.01}}}, "ground_state": {"method": "r²SCAN", "program": "dft", "energy_above_hull_meV_per_atom": 51, "magnetic_order": "antiferromagnetic"}, "notes_on_the_results": {"notes": ["By Löwdin's projections, In's p orbital along the axis of Vzz holds 0.36 electrons, and the two across it 0.31 each on average. These counts move charge from anions to cations, so they compare only between sites with like neighbours, and to about 0.03 electron. In our tests an imbalance of under 0.2 electron followed the gradient poorly.", "The remaining notes are on the crystal's structure and ground state.", "Calculated moments can open a gap as narrow as this crystal's in one that is really a metal, as r²SCAN's do in TaSe₂, though a real gap may also be wider."]}, "run_times": {"this_property": ["r²SCAN single point with electric field gradients (22 atoms, 192 k-points, spin-polarised): 45 s on 16 vCPUs (AMD EPYC).", "r²SCAN single point (22 atoms, 192 k-points, spin-polarised): 47 s on 16 vCPUs (AMD EPYC).", "Together these used 25 vCPU-minutes."]}}